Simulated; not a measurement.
{"formula": "Pb4TiO6", "space_group": "Cc", "property": "band gap under pressure", "method": {"name": "r²SCAN, from cells of slightly less and more volume with the shape and atoms relaxed, at 0 K", "program": "dft", "known_error": "In our tests of r²SCAN on nine mostly stiff crystals without moments, the gap's dE/d ln V was on average 1.0 eV from the measured one and its dE/dP 7 meV per GPa, though a soft crystal's error per GPa can be many times that."}, "notes": ["The slopes leave out spin–orbit coupling, which can change them.", "The remaining notes are on the crystal's structure and ground state.", "The gap in r²SCAN is typically 20 to 30% too narrow, by our tests.", "With spin–orbit coupling a gap in r²SCAN is usually too narrow, so it needn't be nearer the real one than the gap without."], "values": {"gap_slope_with_pressure_meV_per_GPa": -76.2, "gap_slope_with_log_volume_eV": 2.38, "least_direct_gap_slope_with_log_volume_eV": 2.24, "hydrostatic_bulk_modulus_GPa": 31.2}, "structure": {"cell": {"a": 10.352, "b": 6.682, "c": 12.624, "beta": 106.59}, "sites": [["Pb", "4a", 0, 0.1479, 0], ["Pb", "4a", 0.0874, 0.3213, 0.3083], ["Pb", "4a", 0.2332, 0.2401, 0.6434], ["Pb", "4a", 0.3548, 0.1633, 0.9696], ["Ti", "4a", 0.3621, 0.2651, 0.2277], ["O", "4a", 0.0042, 0.3694, 0.8143], ["O", "4a", 0.073, 0.2791, 0.4838], ["O", "4a", 0.2187, 0.1066, 0.1679], ["O", "4a", 0.3084, 0.4192, 0.329], ["O", "4a", 0.3952, 0.4001, 0.1093], ["O", "4a", 0.3936, 0.1208, 0.5697]], "relaxed_in": "r²SCAN", "starting_structure": "a calculated one from the Alexandria database"}, "ground_state": {"method": "r²SCAN", "program": "dft", "energy_above_hull_meV_per_atom": 101, "band_gap_eV": 2.78, "band_gap_with_spin_orbit_eV": 2.52, "magnetic_order": "none"}, "notes_on_the_results": {"notes": ["With 2% less and more volume (steps of 0.02 in ln V), and the shape and atoms relaxed, the pressure changes by +0.65 and −0.60 GPa, which is a bulk modulus of 31.2 GPa. Each 1% of volume changes a by 0.39%, b by 0.47% and c by 0.12%, and the angles too.", "The r²SCAN gap changes by −49 meV when squeezed and by +46 meV when stretched, so dE/d ln V is 2.38 eV and dE/dP is −76.2 meV per GPa.", "The least direct gap changes by −45 meV when squeezed and by +45 meV when stretched, so its dE/d ln V is 2.24 eV and its dE/dP is −71.6 meV per GPa."]}, "run_times": {"this_property": ["r²SCAN relaxation in a fixed cell, 9 runs (22 atoms, 100 k-points): from 48 s (4 steps) to 1.7 min (9 steps) on 16 vCPUs (AMD EPYC), summing to 10 min.", "r²SCAN single point with band energies, 3 runs (22 atoms, 24 k-points, bands at 36 k-points): 17 to 18 s each on 16 vCPUs (AMD EPYC), summing to 52 s.", "Together these used 3.0 vCPU-hours."]}}